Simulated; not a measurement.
{"material": "amorphous SiO₂/largely crystalline HfO₂ with an oxide layer of 75% Tm and 25% Po", "family": "dipole layers between amorphous silica and largely crystalline hafnia", "design": {"dopant": "Po", "codopant": "Tm", "share": 75}, "added_cations_1e14_per_cm2": {"Po": 1.81, "Tm": 5.44}, "method": "Learned potentials made this structure. NEP89 quenched the two films, and PET-MAD relaxed them, and then, with every mass set to 25 u, melted the middle of the stack at 5000 K, held it at 3200 K for 4.5 ps, cooled it to 1400 K in 9 ps and then to 100 K, and relaxed it. r²SCAN in our DFT code at 500 eV (PAW, Γ point, dipole correction) then relaxed it for up to 12 steps, towards 0.12 eV/Å. Atoms tagged 0 stayed where the potentials put them, and those tagged 2 moved as one body. The undoped stacks' and crystalline oxides' values were calculated beforehand in our DFT code, with the same PAW files. A threshold shift is the vacuum step of a blank, which is the same stack with a layer of HfO₂, less this stack's. The learned potential is poor for open 4f shells, so it melted Lu in place of Tm, and only the DFT relaxation tells the two apart. There Tm is trivalent, with its 4f electrons held in the core, so their levels are left out of the gap.", "check_against_measurements": "This method missed its check: for six elements, differences between mean shifts were 0.32 V off, where 0.25 was allowed and predicting no change gives 0.44. That supports a large change's direction, and not its size. The other quantities are unchecked. No measured shift was compared for Po. No measured shift was compared for Tm.", "limits": "There is no silicon channel, gate metal or fixed charge, and the layer was put at the interface by hand. The potentials have no explicit long-range electrostatics. PET-MAD's energies favour large dipoles more than r²SCAN's do, so it probably exaggerates differences between layers. The slab's free faces can set its gap. The melt's height is fixed by an assumed volume for each oxide, which the added thickness mostly repeats.", "note": "This is one small glass. Its step scatters from glass to glass by 0.6 to 1.2 V, depending on the layer, so only the mean of many is a prediction. A state's shares are as our DFT code divides it among the atoms, and another division would give other shares.", "caution": "Some of these results are doubtful; see the notes after them.", "zero_of_the_shifts": "The blank only adds HfO₂ to HfO₂, which should shift nothing, yet its vacuum step lies 0.26 ± 0.05 V from that of the stack with no layer, for an unknown cause. So the zero of these shifts is unsure by about that much, and those from the blank were mostly more negative than the measured ones.", "threshold_shift_of_all_cells_V": {"mean": -0.529, "standard_error": 0.073, "cells": 125, "mean_from_the_stack_with_no_layer": -0.262}, "r2SCAN": {"vacuum_step_hafnia_less_silica_eV": -1.088, "slab_gap_eV": 3.544, "highest_filled_state_shares": {"O": 0.94, "Si": 0.0, "Hf": 0.02, "Tm": 0.03, "Po": 0.0}, "lowest_empty_state_shares": {"O": 0.47, "Si": 0.01, "Hf": 0.05, "Tm": 0.01, "Po": 0.46}, "threshold_shift_V": -0.294, "largest_force_left_eV_per_angstrom": 0.053, "dopants": {"Po": {"effective_coordination_number": 4.27, "oxygen_bond_angstrom": 2.14, "share_of_its_oxygens_on_Si": 0.3, "share_of_its_oxygens_on_Hf": 0.7}, "Tm": {"effective_coordination_number": 5.31, "oxygen_bond_angstrom": 2.205, "share_of_its_oxygens_on_Si": 0.36, "share_of_its_oxygens_on_Hf": 0.61}}, "Si_O_Si_bridges": 43, "oxygens_on_one_Si": 10, "O_O_bonds": 0}, "structure_from_the_learned_potentials": {"cell_angstrom": [10.5, 10.5, 29.0], "elements": "O O O O O O O O Si O Si O O O Si O Si O O Si O Si O O Si Si Si O O O Si O O O Si O Si O O O Si O O O O O O O O Si Si Si Si O Si O O O O Si O O Si O Si O Si O O O Si Si Hf O O Hf Hf O O O O Hf O O O O O Hf O Hf O O O O Hf O O Hf O Hf O Hf O O O O O O Hf O O O O Hf Hf Hf O Hf O O Hf O O O Hf O Hf O O O Hf Hf O O Hf O Hf O O O Hf O Hf O O O O O O Tm Po O O Po O O Tm Tm O Tm O Tm O Tm O", "tags": "001010101101101100101000000111100101010101101000101000101111001110101011212122221212212111121121211212122211222212112122112122122122112111121211111111111111111111111", "positions_angstrom": [[5.346, 7.885, 5.464], [6.791, 5.822, 5.865], [6.17, 7.768, 10.038], [0.037, 2.566, 6.68], [1.193, 5.979, 18.332], [3.437, 4.273, 8.099], [6.269, 6.164, 12.221], [1.665, 0.792, 5.712], [2.887, 7.449, 10.323], [7.305, 10.209, 10.606], [1.586, 2.216, 6.474], [7.538, 4.94, 10.154], [8.714, 0.991, 12.423], [2.336, 8.826, 7.21], [7.742, 10.208, 12.171], [4.863, 1.218, 11.834], [7.77, 0.373, 6.312], [4.191, 5.452, 5.84], [7.921, 4.544, 12.988], [1.474, 7.513, 7.687], [4.19, 2.457, 9.714], [8.383, 5.905, 6.134], [7.542, 0.557, 7.908], [5.347, 9.317, 7.66], [9.937, 8.491, 5.924], [5.214, 8.133, 8.775], [2.143, 9.734, 5.849], [1.198, 5.224, 11.624], [9.783, 2.359, 14.837], [3.808, 8.562, 9.558], [7.737, 0.876, 9.504], [5.153, 6.782, 7.859], [8.458, 3.424, 7.999], [0.692, 0.754, 12.046], [2.932, 2.97, 8.914], [4.907, 8.395, 12.387], [5.375, 6.476, 6.262], [10.412, 7.015, 12.873], [8.534, 5.994, 7.759], [2.108, 7.741, 11.728], [9.028, 3.075, 6.501], [7.64, 0.415, 15.831], [1.703, 3.365, 9.889], [8.937, 9.77, 6.013], [10.027, 4.854, 9.534], [9.098, 7.178, 5.387], [3.725, 9.862, 5.408], [1.899, 6.135, 6.907], [5.75, 3.695, 11.594], [8.52, 4.809, 8.869], [5.351, 7.242, 11.39], [2.922, 4.879, 6.668], [5.168, 9.394, 6.032], [10.449, 7.977, 7.378], [9.373, 8.04, 13.528], [0.84, 8.941, 5.145], [4.051, 6.389, 10.787], [9.312, 1.182, 9.893], [6.628, 10.447, 13.386], [9.938, 1.477, 11.398], [6.382, 10.398, 5.599], [2.355, 1.893, 7.86], [1.437, 6.515, 12.594], [6.721, 2.054, 9.917], [6.454, 0.855, 14.773], [8.192, 1.866, 5.804], [5.367, 2.316, 10.806], [2.261, 3.598, 5.876], [1.723, 7.13, 9.241], [8.988, 4.465, 5.649], [0.513, 4.166, 10.612], [6.979, 4.744, 11.688], [3.955, 2.428, 23.43], [1.118, 0.716, 16.407], [2.666, 4.181, 23.8], [8.204, 9.479, 19.742], [1.289, 4.18, 22.33], [0.167, 9.43, 22.034], [7.947, 5.923, 21.84], [7.941, 9.425, 21.839], [1.572, 0.668, 20.123], [3.952, 9.428, 23.431], [8.301, 4.414, 15.751], [5.42, 5.929, 22.032], [5.106, 7.678, 23.851], [6.913, 2.376, 17.965], [2.693, 9.428, 21.848], [0.41, 4.078, 18.276], [9.579, 9.512, 18.117], [2.849, 5.883, 19.63], [1.533, 7.67, 20.24], [7.911, 7.677, 23.792], [3.773, 5.868, 17.738], [4.14, 0.684, 20.02], [1.288, 7.681, 22.332], [2.163, 6.056, 13.949], [2.66, 0.678, 23.802], [3.034, 1.29, 15.993], [4.94, 0.452, 15.18], [3.957, 5.928, 23.428], [9.327, 0.793, 19.849], [6.54, 4.179, 22.325], [2.568, 0.295, 14.248], [10.352, 7.681, 23.855], [5.108, 4.178, 23.853], [2.663, 7.681, 23.803], [9.291, 7.667, 19.992], [4.044, 4.111, 19.643], [9.2, 9.428, 23.423], [2.697, 5.932, 21.847], [0.17, 2.43, 22.034], [5.416, 9.43, 22.035], [6.897, 4.113, 20.241], [9.202, 2.429, 23.424], [0.409, 0.637, 18.373], [8.182, 2.356, 16.252], [5.103, 0.679, 23.855], [2.987, 2.405, 19.748], [7.91, 0.681, 23.788], [10.35, 0.679, 23.852], [5.501, 0.572, 18.521], [9.561, 2.36, 17.835], [7.913, 4.181, 23.801], [6.774, 7.709, 20.156], [6.533, 0.68, 22.323], [7.944, 2.437, 21.84], [2.982, 9.359, 19.734], [0.172, 5.931, 22.039], [10.354, 4.177, 23.854], [9.166, 6.95, 17.443], [1.287, 0.68, 22.33], [9.202, 5.927, 23.426], [1.556, 9.327, 18.305], [5.101, 4.812, 15.707], [6.536, 7.68, 22.322], [6.388, 7.415, 16.116], [7.922, 5.957, 19.725], [6.81, 0.72, 20.127], [0.617, 4.552, 16.227], [2.695, 2.426, 21.848], [0.225, 7.779, 18.621], [5.417, 2.43, 22.034], [8.159, 2.511, 19.669], [1.519, 4.143, 20.143], [8.46, 7.094, 14.518], [9.272, 4.36, 19.402], [4.222, 1.985, 17.747], [10.023, 9.16, 14.482], [6.706, 2.439, 14.816], [6.716, 5.623, 14.684], [8.174, 8.396, 16.331], [10.136, 3.109, 11.509], [8.425, 8.763, 12.425], [9.958, 4.381, 14.515], [4.284, 9.543, 18.078], [1.636, 2.465, 18.242], [2.974, 5.086, 15.666], [4.272, 10.251, 13.089], [3.99, 7.575, 19.825], [5.312, 4.201, 17.847], [6.625, 5.789, 18.264], [5.431, 7.612, 18.219], [2.829, 3.042, 15.357], [0.478, 0.51, 14.188], [6.908, 9.427, 18.147]]}, "structure_after_r2SCAN": {"cell_angstrom": [10.5, 10.5, 29.0], "elements": "O O O O O O O O Si O Si O O O Si O Si O O Si O Si O O Si Si Si O O O Si O O O Si O Si O O O Si O O O O O O O O Si Si Si Si O Si O O O O Si O O Si O Si O Si O O O Si Si Hf O O Hf Hf O O O O Hf O O O O O Hf O Hf O O O O Hf O O Hf O Hf O Hf O O O O O O Hf O O O O Hf Hf Hf O Hf O O Hf O O O Hf O Hf O O O Hf Hf O O Hf O Hf O O O Hf O Hf O O O O O O Tm Po O O Po O O Tm Tm O Tm O Tm O Tm O", "tags": "001010101101101100101000000111100101010101101000101000101111001110101011212122221212212111121121211212122211222212112122112122122122112111121211111111111111111111111", "positions_angstrom": [[5.346, 7.885, 5.464], [6.791, 5.822, 5.865], [6.169, 7.743, 10.03], [0.037, 2.566, 6.68], [1.149, 5.933, 17.886], [3.437, 4.273, 8.099], [6.247, 6.063, 12.154], [1.665, 0.792, 5.712], [2.901, 7.456, 10.275], [7.35, 10.169, 10.471], [1.586, 2.216, 6.474], [7.445, 4.908, 10.058], [8.845, 0.802, 12.316], [2.336, 8.826, 7.21], [7.784, 10.089, 12.022], [4.875, 1.129, 11.757], [7.77, 0.373, 6.312], [4.191, 5.452, 5.84], [7.958, 4.448, 12.8], [1.474, 7.513, 7.687], [4.182, 2.43, 9.694], [8.383, 5.905, 6.134], [7.542, 0.557, 7.908], [5.347, 9.317, 7.66], [9.937, 8.491, 5.924], [5.214, 8.133, 8.775], [2.143, 9.734, 5.849], [1.306, 5.177, 11.563], [9.756, 2.321, 14.485], [3.817, 8.586, 9.552], [7.747, 0.899, 9.461], [5.153, 6.782, 7.859], [8.458, 3.424, 7.999], [0.8, 0.712, 11.778], [2.932, 2.97, 8.914], [4.892, 8.24, 12.386], [5.375, 6.476, 6.262], [10.389, 6.921, 12.604], [8.534, 5.994, 7.759], [2.133, 7.783, 11.668], [9.028, 3.075, 6.501], [7.632, 0.354, 15.54], [1.667, 3.329, 9.84], [8.937, 9.77, 6.013], [9.992, 4.869, 9.592], [9.098, 7.178, 5.387], [3.725, 9.862, 5.408], [1.899, 6.135, 6.907], [5.69, 3.645, 11.571], [8.52, 4.809, 8.869], [5.342, 7.153, 11.34], [2.922, 4.879, 6.668], [5.168, 9.394, 6.032], [10.449, 7.977, 7.378], [9.352, 7.899, 13.318], [0.84, 8.941, 5.145], [4.033, 6.349, 10.699], [9.316, 1.247, 9.793], [6.633, 10.312, 13.175], [10.0, 1.441, 11.267], [6.382, 10.398, 5.599], [2.355, 1.893, 7.86], [1.454, 6.525, 12.47], [6.73, 2.053, 9.919], [6.426, 0.782, 14.498], [8.192, 1.866, 5.804], [5.352, 2.268, 10.777], [2.261, 3.598, 5.876], [1.718, 7.128, 9.232], [8.988, 4.465, 5.649], [0.525, 4.146, 10.596], [6.941, 4.66, 11.582], [3.907, 2.371, 22.964], [0.983, 0.679, 16.035], [2.618, 4.124, 23.334], [8.155, 9.423, 19.316], [1.241, 4.123, 21.864], [0.119, 9.373, 21.567], [7.899, 5.866, 21.373], [7.893, 9.368, 21.373], [1.532, 0.636, 19.67], [3.903, 9.371, 22.964], [8.283, 4.357, 15.467], [5.372, 5.872, 21.566], [5.058, 7.621, 23.385], [6.882, 2.314, 17.556], [2.645, 9.371, 21.381], [0.371, 4.007, 17.859], [9.52, 9.444, 17.671], [2.791, 5.847, 19.211], [1.488, 7.616, 19.787], [7.863, 7.62, 23.325], [3.767, 5.839, 17.385], [4.106, 0.623, 19.578], [1.24, 7.624, 21.866], [2.159, 6.177, 13.848], [2.612, 0.621, 23.336], [2.924, 1.307, 15.714], [4.92, 0.426, 14.971], [3.909, 5.871, 22.962], [9.27, 0.717, 19.433], [6.492, 4.123, 21.859], [2.512, 0.196, 14.05], [10.304, 7.624, 23.389], [5.059, 4.122, 23.386], [2.615, 7.624, 23.337], [9.287, 7.662, 19.632], [3.974, 4.074, 19.275], [9.152, 9.371, 22.957], [2.649, 5.875, 21.38], [0.121, 2.373, 21.568], [5.368, 9.373, 21.569], [6.821, 4.058, 19.729], [9.154, 2.372, 22.957], [0.336, 0.57, 17.972], [8.173, 2.32, 15.874], [5.055, 0.622, 23.388], [2.952, 2.349, 19.304], [7.862, 0.624, 23.322], [10.302, 0.622, 23.386], [5.455, 0.517, 18.07], [9.533, 2.306, 17.469], [7.865, 4.124, 23.334], [6.734, 7.662, 19.682], [6.485, 0.623, 21.856], [7.896, 2.38, 21.374], [2.939, 9.316, 19.286], [0.124, 5.874, 21.573], [10.306, 4.121, 23.388], [8.974, 6.883, 17.215], [1.238, 0.623, 21.864], [9.153, 5.87, 22.96], [1.498, 9.268, 17.871], [5.061, 4.668, 15.446], [6.488, 7.623, 21.856], [6.277, 7.452, 15.684], [7.924, 5.959, 19.221], [6.755, 0.644, 19.667], [0.573, 4.49, 15.85], [2.647, 2.369, 21.382], [0.181, 7.718, 18.213], [5.369, 2.373, 21.568], [8.123, 2.475, 19.242], [1.456, 4.068, 19.68], [8.5, 6.923, 14.305], [9.227, 4.317, 18.974], [4.201, 1.991, 17.38], [10.005, 9.031, 14.249], [6.707, 2.355, 14.445], [6.653, 5.58, 14.487], [8.077, 8.363, 16.026], [10.168, 3.076, 11.509], [8.392, 8.609, 12.22], [9.881, 4.326, 14.173], [4.224, 9.5, 17.634], [1.65, 2.404, 17.743], [2.934, 5.014, 15.42], [4.2, 10.124, 12.944], [3.935, 7.543, 19.414], [5.338, 4.116, 17.585], [6.598, 5.776, 17.79], [5.34, 7.54, 17.784], [2.709, 2.982, 14.93], [0.419, 0.415, 13.922], [6.859, 9.343, 17.696]]}, "notes_on_the_results": {"known_limit": "Where our DFT code holds a lanthanide's 4f shell in the core, it uses pslibrary's PAW files with an added f projector. That projector was set by agreement with VASP, so a repeat in VASP isn't wholly independent. "}, "run_times": ["melt and quench of 2 cells with the learned potential PET-MAD, 64 runs (165 atoms): 2,279 to 7,648 s each on 4 vCPUs (AMD EPYC, Intel Xeon).", "r²SCAN relaxation in our DFT code, 127 runs (165 atoms): 363 to 1,879 s each on 16 vCPUs (AMD EPYC, Intel Xeon).", "HSE06 single point in our DFT code, 4 runs (165 atoms): 775 to 1,304 s each on 16 vCPUs (AMD EPYC, Intel Xeon)."]}